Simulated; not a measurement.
{"formula": "Cs2Ca3(SO4)4", "space_group": "P2_1/c", "property": "relaxed structure and formation energy", "method": {"name": "r²SCAN", "program": "dft", "known_error": "On oxides and halides in our tests, it missed measured formation enthalpies by 0.07 eV per atom and volumes by 1% on average. Its competing phases and elements may have used any of our builds. Put on one zero, their energies agreed within 0.13 meV per atom in nine of ten, but about one magnetic run in fifty ended in another state."}, "notes": ["A learned potential took the relaxation's first steps, and DFT finished it. No distortion of lower symmetry was looked for, except any that an order of spins or orbitals brings, so the crystal may be unstable against one.", "The hull is built from a list of measured and predicted phases of these elements, in the same method. Most of those were relaxed by a learned potential and then loosely by DFT, which in a few left the potential's cell as it was.", "A label such as Ca1 counts that element's sites, in the structure's order.", "The formation energy is relative to bcc Cs, fcc Ca, orthorhombic S₈ and O₂ molecules.", "Our list of phases has no other structure of this formula, so none was compared.", "The gap in r²SCAN is typically 20 to 30% too narrow, by our tests."], "structure": {"cell": {"a": 9.939, "b": 9.372, "c": 9.903, "beta": 118.91}, "sites": [["Cs", "4e", 0.3377, 0.1671, 0.4394], ["Ca", "2a", 0, 0, 0], ["Ca", "4e", 0.2444, 0.6283, 0.2422], ["S", "4e", 0.0253, 0.6633, 0.8295], ["S", "4e", 0.393, 0.5603, 0.6467], ["O", "4e", 0.0086, 0.683, 0.3533], ["O", "4e", 0.0771, 0.6574, 0.7108], ["O", "4e", 0.124, 0.0906, 0.7301], ["O", "4e", 0.1408, 0.5968, 0.9736], ["O", "4e", 0.2661, 0.0447, 0.1006], ["O", "4e", 0.3783, 0.6725, 0.7436], ["O", "4e", 0.3867, 0.6253, 0.5079], ["O", "4e", 0.4579, 0.5116, 0.2592]], "relaxed_in": "r²SCAN", "before_relaxation": {"source": "a measured one from the Crystallography Open Database", "space_group": "P2_1/c", "cell": {"a": 9.915, "b": 9.376, "c": 9.804, "beta": 118.37}, "sites": [["Cs", "4e", 0.3361, 0.172, 0.4401], ["Ca", "2a", 0, 0, 0], ["Ca", "4e", 0.246, 0.628, 0.2413], ["S", "4e", 0.0252, 0.6592, 0.8317], ["S", "4e", 0.3924, 0.5619, 0.6476], ["O", "4e", 0.0043, 0.692, 0.3601], ["O", "4e", 0.074, 0.6623, 0.7108], ["O", "4e", 0.1202, 0.0841, 0.7309], ["O", "4e", 0.1423, 0.5931, 0.9723], ["O", "4e", 0.267, 0.042, 0.1031], ["O", "4e", 0.3795, 0.6717, 0.7465], ["O", "4e", 0.3848, 0.6265, 0.5089], ["O", "4e", 0.461, 0.5101, 0.2615]]}}, "values": {"formation_energy_eV_per_atom": -2.288, "energy_above_hull_meV_per_atom": 12, "cohesive_energy_eV_per_atom": 4.88, "band_gap_eV": 6.11, "gap_is_direct": true, "least_direct_gap_eV": 6.11, "density_g_per_cm3": 3.17, "volume_Å3_per_atom": 16.15, "magnetic_order": "none", "dimensions_of_bonding": 3, "is_polar": false, "nearest_neighbours_Å": {"S–O": 1.47, "Ca–O": 2.28, "Cs–O": 3.04}, "neighbours": {"Cs": "13 O at 3.04 to 4.03 Å [1 more O at 4.13 Å]", "Ca1": "6 O (2 at 2.28, 2 at 2.36 and 2 at 2.37 Å) [CaO₆ octahedron, angles 85 to 95°]", "Ca2": "7 O (6 at 2.29 to 2.53 and 1 at 3.08 Å)", "S1 and S2": "4 O at 1.47 to 1.49 Å", "O1": "1 S at 1.48 Å, 2 Ca at 2.28 and 3.08 Å and 1 Cs at 3.26 Å", "O2": "1 S at 1.49 Å and 2 Ca at 2.36 and 2.53 Å", "O3, O4 and O7": "1 S at 1.47 to 1.48 Å, 1 Ca at 2.31 to 2.36 Å and 1 Cs at 3.12 to 3.27 Å", "O5": "1 S at 1.49 Å, 1 Ca at 2.37 Å and 2 Cs at 3.28 and 3.38 Å", "O6 and O8": "1 S at 1.48 Å, 1 Ca at 2.29 to 2.32 Å and 2 Cs (1 at 3.04 to 3.26 and 1 at 3.74 to 3.85 Å)"}, "shortest_distances_of_other_pairs_Å": {"Ca–S": 3.34, "Cs–S": 3.65}, "lowest_mixture_of_other_formulas": [{"formula": "Cs2Ca2(SO4)3", "space_group": "P2_13", "share_of_atoms": 0.76, "formation_energy_eV_per_atom": -2.271, "structure_is_from": "the Materials Project"}, {"formula": "CaSO4", "space_group": "Cmcm", "share_of_atoms": 0.24, "formation_energy_eV_per_atom": -2.392, "structure_is_from": "the Materials Project"}], "energy_above_that_mixture_meV_per_atom": 12}, "measured": ["Measured at 299 K: a = 9.915 Å, b = 9.376 Å, c = 9.804 Å and β = 118.37° (Fang et al., Crystals, 2022; COD 1566036). The relaxed volume is 0.7% larger. In the measured cell, the relaxed fractional coordinates put every atom within 0.13 Å of its measured place.", "Measured: volume 16.04 Å³/atom (299 K, diffraction)."], "notes_on_the_results": {"notes": ["Through its 6 O, Ca1 shares corners with 4 Ca (Ca–O–Ca 112 to 121°) and 6 S. Through its 7 O, Ca2 shares an edge with 1 S, and corners with 2 Ca and 5 S. Through its 4 O, S1 shares an edge with 1 Ca, and corners with 4 Ca. Through its 4 O, S2 shares corners with 4 Ca. That count leaves out Cs.", "The relaxed crystal is itself among the listed phases, and the Materials Project or the COD lists a sample in its space group.", "No moments survive from a start with parallel spins.", "The band gap is direct, at Γ. The valence bands are as high at a point near k = (0.2, 0, −0.35), to within 0.01 eV. Here k is in the reciprocal axes of the conventional cell."]}, "run_times": {"relaxation_and_ground_state": ["The learned potential PET-MAD, first guess at the structure, which DFT may not use (50 atoms): 22 s on 4 vCPUs (AMD EPYC).", "r²SCAN single point, 2 runs (50 atoms): 21 s (16 k-points, spin-polarised) and 22 s (60 k-points) on 16 vCPUs (AMD EPYC).", "r²SCAN relaxation (50 atoms, 16 k-points, 6 steps): 22 s on 16 vCPUs (AMD EPYC).", "r²SCAN single point with band energies, 2 runs (50 atoms, 16 k-points): 24 s (bands at 22 k-points) and 41 s (bands at 59 k-points) on 16 vCPUs (AMD EPYC).", "Together these used 36 vCPU-minutes."]}}